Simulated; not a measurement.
{"material": "amorphous Nb₀.₆Hf₀.₄O₁.₄N₀.₆ on 4H-SiC", "family": "amorphous insulators on GaN and silicon carbide", "design": {"channel": "4H-SiC", "host": "Nb", "guest": "Hf", "share": 0.4, "nitrogen": 0.3}, "what": "one periodic stack of amorphous Nb₀.₆Hf₀.₄O₁.₄N₀.₆ and 4H-SiC(0001), with two interfaces", "formula": "Hf13Nb19C120H24N23O51Si120", "method": "Quenched from the melt with the learned potential PET-MAD, and partly relaxed in r²SCAN with the channel's inner planes held. The barriers use this stack's line-up, HSE06 edges for the channel, and dielectric-dependent PBE0 edges for the vibrating glass. The channel is two mirrored halves, whose backs are capped with hydrogen and face each other across a gap.", "check_against_measurements": {"summary": "Barriers for holes were compared with 18 photoemission values from three groups, mostly of simple oxides on GaN. A change of insulator within one group's values was 0.63 eV off, against 1.03 eV for predicting no change, but among the metal oxides alone it was hardly better than predicting no change. Barriers for electrons failed the same check (1.6 eV off, no better than no change), and oxynitrides, the interface's own dipole and the other properties are unchecked.", "properties": {"barrier for holes": {"bar": "missed, with an error in a change of 0.63 eV, where 0.5 was allowed and predicting no change gives 1.03", "least_change_taken_as_resolved": "0.65 eV"}}, "failed": {"barrier for electrons": "an error in a change of 1.63 eV, against a bar of 0.50 and 1.60 for predicting no change"}}, "known_limit": "Against 12 measured cases on GaN and SiC, ten of this method's conduction edges were within about 0.8 eV, as often high as low. MgO's was about 3 eV too low, and that of an oxide of Al and Ti 1.5 eV too high. So a change in the barrier for electrons between insulators was no better than predicting none.", "caveats": ["By our own rule, a cell is partly crystallised if its cations' strongest Bragg peak is over half a perfect crystal's. Glassy ones have 0.15 to 0.4 of it, and some lie between.", "The hybrid's gaps of these glasses can miss those of real films by about 2 eV either way. Silica's is 9.9 eV against a measured 8.9 (Afanas'ev and Stesmans, 2000), and MgO's barriers on GaN are 2.3 eV for holes and 0.1 for electrons, against a measured 1.2 and 2.8 (Supardan and colleagues, 2019)."], "quench_ps": 13.8, "partly_crystallised": false, "strongest_bragg_peak_of_the_cations": 0.235, "barriers_ev": {"electrons": -0.629, "holes": 0.903}, "r2scan_gap_at_one_k_point_ev": 1.804, "largest_force_left_ev_angstrom": 0.152, "structure_from_learned_potential": {"lattice_angstrom": [[9.228, 5.328, 0.0], [-9.228, 5.328, 0.0], [0.0, 0.0, 43.682]], "sites_fractional": [["Si", 0.0038, 0.4978, 0.6286], ["Si", 0.1645, 0.8324, 0.6286], ["Si", 0.0016, 0.9997, 0.6256], ["Si", 0.1677, 0.3331, 0.6259], ["Si", 0.3345, 0.6649, 0.6283], ["Si", 0.3353, 0.1678, 0.6279], ["Si", 0.5066, 0.5019, 0.6285], ["Si", 0.6675, 0.8322, 0.6257], ["Si", 0.4974, 0.9992, 0.6284], ["Si", 0.671, 0.3348, 0.6284], ["Si", 0.8376, 0.6679, 0.6261], ["Si", 0.8321, 0.1628, 0.627], ["C", 0.1682, 0.6667, 0.6143], ["C", 0.3318, 0.999, 0.6139], ["C", 0.1694, 0.1674, 0.6123], ["C", 0.3378, 0.5008, 0.6135], ["C", 0.4987, 0.8327, 0.6134], ["C", 0.5034, 0.3337, 0.6139], ["C", 0.6695, 0.6667, 0.6125], ["C", 0.8343, 0.999, 0.6121], ["C", 0.6656, 0.1663, 0.6134], ["C", 0.8372, 0.4994, 0.6136], ["C", 0.0019, 0.8332, 0.612], ["C", 0.9993, 0.3312, 0.6127], ["Si", 0.1668, 0.6667, 0.5703], ["Si", 0.3329, 0.9997, 0.5702], ["Si", 0.1674, 0.1668, 0.5694], ["Si", 0.3345, 0.5005, 0.57], ["Si", 0.4992, 0.8332, 0.57], ["Si", 0.5005, 0.3333, 0.5702], ["Si", 0.6669, 0.6665, 0.5695], ["Si", 0.8335, 1.0, 0.5693], ["Si", 0.6661, 0.1667, 0.57], ["Si", 0.8341, 0.4995, 0.57], ["Si", 0.0004, 0.8332, 0.5693], ["Si", 0.9995, 0.3331, 0.5697], ["C", 0.1667, 0.5, 0.5554], ["C", 0.3333, 0.8333, 0.5554], ["C", 0.1667, 1.0, 0.5554], ["C", 0.3333, 0.3333, 0.5554], ["C", 0.5, 0.6667, 0.5554], ["C", 0.5, 0.1667, 0.5554], ["C", 0.6667, 0.5, 0.5554], ["C", 0.8333, 0.8333, 0.5554], ["C", 0.6667, 1.0, 0.5554], ["C", 0.8333, 0.3333, 0.5554], ["C", 0.0, 0.6667, 0.5554], ["C", 0.0, 0.1667, 0.5554], ["Si", 0.1667, 0.5, 0.5121], ["Si", 0.3333, 0.8333, 0.5121], ["Si", 0.1667, 1.0, 0.5121], ["Si", 0.3333, 0.3333, 0.5121], ["Si", 0.5, 0.6667, 0.5121], ["Si", 0.5, 0.1667, 0.5121], ["Si", 0.6667, 0.5, 0.5121], ["Si", 0.8333, 0.8333, 0.5121], ["Si", 0.6667, 1.0, 0.5121], ["Si", 0.8333, 0.3333, 0.5121], ["Si", 0.0, 0.6667, 0.5121], ["Si", 0.0, 0.1667, 0.5121], ["C", 0.1667, 0.6667, 0.4976], ["C", 0.3333, 0.0, 0.4976], ["C", 0.1667, 0.1667, 0.4976], ["C", 0.3333, 0.5, 0.4976], ["C", 0.5, 0.8333, 0.4976], ["C", 0.5, 0.3333, 0.4976], ["C", 0.6667, 0.6667, 0.4976], ["C", 0.8333, 0.0, 0.4976], ["C", 0.6667, 0.1667, 0.4976], ["C", 0.8333, 0.5, 0.4976], ["C", 0.0, 0.8333, 0.4976], ["C", 0.0, 0.3333, 0.4976], ["Si", 0.1667, 0.6667, 0.4544], ["Si", 0.3333, 0.0, 0.4544], ["Si", 0.1667, 0.1667, 0.4544], ["Si", 0.3333, 0.5, 0.4544], ["Si", 0.5, 0.8333, 0.4544], ["Si", 0.5, 0.3333, 0.4544], ["Si", 0.6667, 0.6667, 0.4544], ["Si", 0.8333, 0.0, 0.4544], ["Si", 0.6667, 0.1667, 0.4544], ["Si", 0.8333, 0.5, 0.4544], ["Si", 0.0, 0.8333, 0.4544], ["Si", 0.0, 0.3333, 0.4544], ["C", 1.0, 0.5, 0.4401], ["C", 0.1667, 0.8333, 0.4401], ["C", 0.0, 0.0, 0.4401], ["C", 0.1667, 0.3333, 0.4401], ["C", 0.3333, 0.6667, 0.4401], ["C", 0.3333, 0.1667, 0.4401], ["C", 0.5, 0.5, 0.4401], ["C", 0.6667, 0.8333, 0.4401], ["C", 0.5, 1.0, 0.4401], ["C", 0.6667, 0.3333, 0.4401], ["C", 0.8333, 0.6667, 0.4401], ["C", 0.8333, 0.1667, 0.4401], ["Si", 1.0, 0.5, 0.3968], ["Si", 0.1667, 0.8333, 0.3968], ["Si", 0.0, 0.0, 0.3968], ["Si", 0.1667, 0.3333, 0.3968], ["Si", 0.3333, 0.6667, 0.3968], ["Si", 0.3333, 0.1667, 0.3968], ["Si", 0.5, 0.5, 0.3968], ["Si", 0.6667, 0.8333, 0.3968], ["Si", 0.5, 1.0, 0.3968], ["Si", 0.6667, 0.3333, 0.3968], ["Si", 0.8333, 0.6667, 0.3968], ["Si", 0.8333, 0.1667, 0.3968], ["C", 0.1667, 0.6667, 0.3824], ["C", 0.3333, 0.0, 0.3824], ["C", 0.1667, 0.1667, 0.3824], ["C", 0.3333, 0.5, 0.3824], ["C", 0.5, 0.8333, 0.3824], ["C", 0.5, 0.3333, 0.3824], ["C", 0.6667, 0.6667, 0.3824], ["C", 0.8333, 0.0, 0.3824], ["C", 0.6667, 0.1667, 0.3824], ["C", 0.8333, 0.5, 0.3824], ["C", 0.0, 0.8333, 0.3824], ["C", 0.0, 0.3333, 0.3824], ["H", 0.1667, 0.6667, 0.3579], ["H", 0.3333, 0.0, 0.3579], ["H", 0.1667, 0.1667, 0.3579], ["H", 0.3333, 0.5, 0.3579], ["H", 0.5, 0.8333, 0.3579], ["H", 0.5, 0.3333, 0.3579], ["H", 0.6667, 0.6667, 0.3579], ["H", 0.8333, 0.0, 0.3579], ["H", 0.6667, 0.1667, 0.3579], ["H", 0.8333, 0.5, 0.3579], ["H", 0.0, 0.8333, 0.3579], ["H", 0.0, 0.3333, 0.3579], ["Si", 0.9959, 0.5051, 0.0005], ["Si", 0.1643, 0.8363, 0.0012], ["Si", 0.9948, 0.9988, 0.9981], ["Si", 0.164, 0.3385, 0.9992], ["Si", 0.3347, 0.6756, 0.9991], ["Si", 0.33, 0.1698, 0.0001], ["Si", 0.4963, 0.5046, 0.9987], ["Si", 0.6687, 0.84, 0.0017], ["Si", 0.5049, 0.007, 0.9995], ["Si", 0.6625, 0.3369, 0.9986], ["Si", 0.8289, 0.6697, 0.0017], ["Si", 0.8364, 0.1762, 0.9992], ["C", 0.1661, 0.67, 0.0141], ["C", 0.3352, 0.0036, 0.014], ["C", 0.1619, 0.1687, 0.0133], ["C", 0.3313, 0.5055, 0.0132], ["C", 0.501, 0.8392, 0.0145], ["C", 0.4968, 0.3377, 0.0137], ["C", 0.6619, 0.6697, 0.015], ["C", 0.8349, 0.007, 0.014], ["C", 0.6679, 0.1724, 0.0138], ["C", 0.8293, 0.5021, 0.0149], ["C", 0.9981, 0.8366, 0.015], ["C", 0.0001, 0.3399, 0.0146], ["Si", 0.1666, 0.6669, 0.0575], ["Si", 0.3342, 0.0008, 0.0575], ["Si", 0.1653, 0.1668, 0.057], ["Si", 0.333, 0.501, 0.0571], ["Si", 0.5001, 0.8344, 0.0577], ["Si", 0.4996, 0.3344, 0.0572], ["Si", 0.6653, 0.6666, 0.0579], ["Si", 0.8343, 0.0017, 0.0574], ["Si", 0.667, 0.1677, 0.0572], ["Si", 0.8324, 0.4998, 0.0577], ["Si", 0.9998, 0.8343, 0.0578], ["Si", 1.0, 0.3343, 0.0576], ["C", 0.1667, 0.5, 0.0719], ["C", 0.3333, 0.8333, 0.0719], ["C", 0.1667, 1.0, 0.0719], ["C", 0.3333, 0.3333, 0.0719], ["C", 0.5, 0.6667, 0.0719], ["C", 0.5, 0.1667, 0.0719], ["C", 0.6667, 0.5, 0.0719], ["C", 0.8333, 0.8333, 0.0719], ["C", 0.6667, 1.0, 0.0719], ["C", 0.8333, 0.3333, 0.0719], ["C", 0.0, 0.6667, 0.0719], ["C", 0.0, 0.1667, 0.0719], ["Si", 0.1667, 0.5, 0.1153], ["Si", 0.3333, 0.8333, 0.1153], ["Si", 0.1667, 1.0, 0.1153], ["Si", 0.3333, 0.3333, 0.1153], ["Si", 0.5, 0.6667, 0.1153], ["Si", 0.5, 0.1667, 0.1153], ["Si", 0.6667, 0.5, 0.1153], ["Si", 0.8333, 0.8333, 0.1153], ["Si", 0.6667, 1.0, 0.1153], ["Si", 0.8333, 0.3333, 0.1153], ["Si", 0.0, 0.6667, 0.1153], ["Si", 0.0, 0.1667, 0.1153], ["C", 0.1667, 0.6667, 0.1297], ["C", 0.3333, 0.0, 0.1297], ["C", 0.1667, 0.1667, 0.1297], ["C", 0.3333, 0.5, 0.1297], ["C", 0.5, 0.8333, 0.1297], ["C", 0.5, 0.3333, 0.1297], ["C", 0.6667, 0.6667, 0.1297], ["C", 0.8333, 0.0, 0.1297], ["C", 0.6667, 0.1667, 0.1297], ["C", 0.8333, 0.5, 0.1297], ["C", 0.0, 0.8333, 0.1297], ["C", 0.0, 0.3333, 0.1297], ["Si", 0.1667, 0.6667, 0.1729], ["Si", 0.3333, 0.0, 0.1729], ["Si", 0.1667, 0.1667, 0.1729], ["Si", 0.3333, 0.5, 0.1729], ["Si", 0.5, 0.8333, 0.1729], ["Si", 0.5, 0.3333, 0.1729], ["Si", 0.6667, 0.6667, 0.1729], ["Si", 0.8333, 0.0, 0.1729], ["Si", 0.6667, 0.1667, 0.1729], ["Si", 0.8333, 0.5, 0.1729], ["Si", 0.0, 0.8333, 0.1729], ["Si", 0.0, 0.3333, 0.1729], ["C", 1.0, 0.5, 0.1872], ["C", 0.1667, 0.8333, 0.1872], ["C", 0.0, 0.0, 0.1872], ["C", 0.1667, 0.3333, 0.1872], ["C", 0.3333, 0.6667, 0.1872], ["C", 0.3333, 0.1667, 0.1872], ["C", 0.5, 0.5, 0.1872], ["C", 0.6667, 0.8333, 0.1872], ["C", 0.5, 1.0, 0.1872], ["C", 0.6667, 0.3333, 0.1872], ["C", 0.8333, 0.6667, 0.1872], ["C", 0.8333, 0.1667, 0.1872], ["Si", 1.0, 0.5, 0.2306], ["Si", 0.1667, 0.8333, 0.2306], ["Si", 0.0, 0.0, 0.2306], ["Si", 0.1667, 0.3333, 0.2306], ["Si", 0.3333, 0.6667, 0.2306], ["Si", 0.3333, 0.1667, 0.2306], ["Si", 0.5, 0.5, 0.2306], ["Si", 0.6667, 0.8333, 0.2306], ["Si", 0.5, 1.0, 0.2306], ["Si", 0.6667, 0.3333, 0.2306], ["Si", 0.8333, 0.6667, 0.2306], ["Si", 0.8333, 0.1667, 0.2306], ["C", 0.1667, 0.6667, 0.245], ["C", 0.3333, 0.0, 0.245], ["C", 0.1667, 0.1667, 0.245], ["C", 0.3333, 0.5, 0.245], ["C", 0.5, 0.8333, 0.245], ["C", 0.5, 0.3333, 0.245], ["C", 0.6667, 0.6667, 0.245], ["C", 0.8333, 0.0, 0.245], ["C", 0.6667, 0.1667, 0.245], ["C", 0.8333, 0.5, 0.245], ["C", 0.0, 0.8333, 0.245], ["C", 0.0, 0.3333, 0.245], ["H", 0.1667, 0.6667, 0.2695], ["H", 0.3333, 0.0, 0.2695], ["H", 0.1667, 0.1667, 0.2695], ["H", 0.3333, 0.5, 0.2695], ["H", 0.5, 0.8333, 0.2695], ["H", 0.5, 0.3333, 0.2695], ["H", 0.6667, 0.6667, 0.2695], ["H", 0.8333, 0.0, 0.2695], ["H", 0.6667, 0.1667, 0.2695], ["H", 0.8333, 0.5, 0.2695], ["H", 0.0, 0.8333, 0.2695], ["H", 0.0, 0.3333, 0.2695], ["N", 0.282, 0.9404, 0.7899], ["N", 0.9842, 0.7363, 0.9159], ["Hf", 0.5421, 0.8644, 0.8628], ["Nb", 0.4698, 0.1406, 0.6986], ["O", 0.4387, 0.7512, 0.7809], ["Hf", 0.1472, 0.9952, 0.7619], ["O", 0.1534, 0.3433, 0.9617], ["O", 0.6731, 0.6973, 0.7892], ["N", 0.2668, 0.3418, 0.7223], ["N", 0.1506, 0.7332, 0.8713], ["O", 0.489, 0.9627, 0.8299], ["O", 0.1244, 0.6322, 0.7961], ["O", 0.3938, 0.1861, 0.8344], ["N", 0.8141, 0.1477, 0.6661], ["Nb", 0.6552, 0.9859, 0.687], ["O", 0.8568, 0.1984, 0.9619], ["O", 0.6615, 0.8386, 0.6631], ["N", 0.1682, 0.3333, 0.665], ["O", 0.9862, 0.2759, 0.7184], ["N", 0.3393, 0.4536, 0.7813], ["Nb", 0.4522, 0.1146, 0.8011], ["Hf", 0.184, 0.7435, 0.9236], ["O", 0.1646, 0.0884, 0.8987], ["Hf", 0.7428, 0.8025, 0.7488], ["Nb", 0.4907, 0.5012, 0.917], ["O", 0.8491, 0.0648, 0.8366], ["N", 0.9453, 0.318, 0.7854], ["O", 0.9899, 0.9095, 0.8396], ["Hf", 0.7842, 0.2248, 0.8792], ["N", 0.6514, 0.7763, 0.8405], ["Nb", 0.3051, 0.2856, 0.8135], ["N", 0.3133, 0.1543, 0.9611], ["O", 0.5362, 0.5137, 0.6654], ["O", 0.5271, 0.0148, 0.9609], ["O", 0.846, 0.6723, 0.6637], ["Nb", 0.824, 0.8808, 0.8159], ["Nb", 0.0051, 0.5967, 0.7487], ["O", 0.5411, 0.3374, 0.717], ["O", 0.3425, 0.0425, 0.7275], ["O", 0.4403, 0.3144, 0.9121], ["Nb", 0.1791, 0.1838, 0.6883], ["O", 0.316, 0.9653, 0.9191], ["Hf", 0.0156, 0.0888, 0.8723], ["Hf", 0.215, 0.5624, 0.8727], ["O", 0.6545, 0.1526, 0.7136], ["N", 0.1453, 0.5397, 0.7348], ["Nb", 0.0121, 0.8579, 0.692], ["O", 0.8854, 0.8868, 0.8925], ["Hf", 0.9294, 0.48, 0.8192], ["O", 0.3947, 0.7803, 0.8986], ["O", 0.4568, 0.4602, 0.8335], ["O", 0.6073, 0.2157, 0.8934], ["Nb", 0.1645, 0.0128, 0.9375], ["Nb", 0.7879, 0.1534, 0.8], ["Hf", 0.8098, 0.5072, 0.9359], ["O", 0.6783, 0.8536, 0.9638], ["Nb", 0.3173, 0.7814, 0.8046], ["N", 0.3351, 0.1681, 0.6682], ["Hf", 0.8448, 0.3153, 0.6964], ["O", 0.6949, 0.5695, 0.9083], ["O", 0.3567, 0.5034, 0.8905], ["O", 0.4829, 0.5093, 0.9611], ["O", 0.6842, 0.347, 0.6667], ["O", 0.1475, 0.5367, 0.9167], ["O", 0.1454, 0.8282, 0.6662], ["N", 0.0126, 0.0009, 0.6648], ["N", 0.4075, 0.2386, 0.7759], ["O", 0.7622, 0.2699, 0.8338], ["O", 0.865, 0.5361, 0.7799], ["Hf", 0.4973, 0.1748, 0.9309], ["O", 0.6733, 0.0122, 0.8921], ["O", 0.0826, 0.7873, 0.7364], ["O", 0.8681, 0.5915, 0.8476], ["N", 0.3589, 0.7147, 0.9595], ["O", 0.5848, 0.5871, 0.7332], ["O", 0.1584, 0.2327, 0.8416], ["O", 0.9364, 0.8698, 0.7763], ["O", 0.0385, 0.4335, 0.8506], ["O", 0.1579, 0.8356, 0.964], ["O", 0.6274, 0.1448, 0.7804], ["O", 0.6685, 0.905, 0.7244], ["O", 0.6063, 0.7407, 0.9158], ["Nb", 0.1767, 0.4951, 0.691], ["Nb", 0.9893, 0.7554, 0.8709], ["N", 0.9746, 0.2207, 0.8995], ["O", 0.1324, 0.1699, 0.78], ["N", 0.0855, 0.0244, 0.7192], ["N", 0.3629, 0.6758, 0.8374], ["Nb", 0.5145, 0.8418, 0.9365], ["Hf", 0.685, 0.5354, 0.696], ["Hf", 0.1158, 0.3407, 0.7571], ["O", 0.8289, 0.7462, 0.7144], ["O", 0.9866, 0.509, 0.9627], ["O", 0.8718, 0.3881, 0.9102], ["N", 0.9801, 0.9713, 0.9579], ["Nb", 0.4892, 0.626, 0.8127], ["N", 0.6536, 0.3337, 0.9597], ["O", 0.323, 0.6471, 0.6664], ["N", 0.0187, 0.4835, 0.6685], ["Nb", 0.8132, 0.8007, 0.9329], ["Nb", 0.4299, 0.3984, 0.7474], ["Nb", 0.0066, 0.3365, 0.9338], ["N", 0.492, 0.9982, 0.6684], ["N", 0.8097, 0.6679, 0.9635], ["O", 0.7744, 0.9778, 0.7821], ["O", 0.8531, 0.497, 0.718]]}, "structure_after_r2scan": {"lattice_angstrom": [[9.228, 5.328, 0.0], [-9.228, 5.328, 0.0], [0.0, 0.0, 43.682]], "sites_fractional": [["Si", 0.0033, 0.4954, 0.6284], ["Si", 0.1638, 0.8301, 0.6282], ["Si", 0.9999, 0.9973, 0.6258], ["Si", 0.1667, 0.3308, 0.6255], ["Si", 0.3352, 0.6652, 0.6275], ["Si", 0.336, 0.1656, 0.6276], ["Si", 0.5054, 0.5004, 0.6283], ["Si", 0.6677, 0.832, 0.6257], ["Si", 0.4993, 0.998, 0.6282], ["Si", 0.6702, 0.3336, 0.6289], ["Si", 0.8359, 0.6653, 0.6261], ["Si", 0.8322, 0.1635, 0.6274], ["C", 0.1677, 0.6653, 0.6141], ["C", 0.3322, 0.9969, 0.614], ["C", 0.1689, 0.1649, 0.6125], ["C", 0.3368, 0.4996, 0.6134], ["C", 0.4995, 0.8317, 0.6131], ["C", 0.5028, 0.3327, 0.6138], ["C", 0.6688, 0.6659, 0.6126], ["C", 0.8342, 0.9988, 0.6123], ["C", 0.6659, 0.1658, 0.6134], ["C", 0.8366, 0.4979, 0.6137], ["C", 0.0008, 0.8314, 0.6121], ["C", 0.9993, 0.33, 0.6125], ["Si", 0.1666, 0.6664, 0.5702], ["Si", 0.3331, 0.9994, 0.5702], ["Si", 0.1672, 0.1663, 0.5694], ["Si", 0.3345, 0.5002, 0.5699], ["Si", 0.4994, 0.833, 0.5698], ["Si", 0.5006, 0.333, 0.5702], ["Si", 0.6669, 0.6664, 0.5696], ["Si", 0.8335, 0.0, 0.5694], ["Si", 0.6662, 0.1668, 0.5702], ["Si", 0.834, 0.4991, 0.5701], ["Si", 0.0001, 0.833, 0.5694], ["Si", 0.9993, 0.3327, 0.5696], ["C", 0.1667, 0.5, 0.5554], ["C", 0.3333, 0.8333, 0.5554], ["C", 0.1667, 1.0, 0.5554], ["C", 0.3333, 0.3333, 0.5554], ["C", 0.5, 0.6667, 0.5554], ["C", 0.5, 0.1667, 0.5554], ["C", 0.6667, 0.5, 0.5554], ["C", 0.8333, 0.8333, 0.5554], ["C", 0.6667, 1.0, 0.5554], ["C", 0.8333, 0.3333, 0.5554], ["C", 0.0, 0.6667, 0.5554], ["C", 0.0, 0.1667, 0.5554], ["Si", 0.1667, 0.5, 0.5121], ["Si", 0.3333, 0.8333, 0.5121], ["Si", 0.1667, 1.0, 0.5121], ["Si", 0.3333, 0.3333, 0.5121], ["Si", 0.5, 0.6667, 0.5121], ["Si", 0.5, 0.1667, 0.5121], ["Si", 0.6667, 0.5, 0.5121], ["Si", 0.8333, 0.8333, 0.5121], ["Si", 0.6667, 1.0, 0.5121], ["Si", 0.8333, 0.3333, 0.5121], ["Si", 0.0, 0.6667, 0.5121], ["Si", 0.0, 0.1667, 0.5121], ["C", 0.1667, 0.6667, 0.4976], ["C", 0.3333, 0.0, 0.4976], ["C", 0.1667, 0.1667, 0.4976], ["C", 0.3333, 0.5, 0.4976], ["C", 0.5, 0.8333, 0.4976], ["C", 0.5, 0.3333, 0.4976], ["C", 0.6667, 0.6667, 0.4976], ["C", 0.8333, 0.0, 0.4976], ["C", 0.6667, 0.1667, 0.4976], ["C", 0.8333, 0.5, 0.4976], ["C", 0.0, 0.8333, 0.4976], ["C", 0.0, 0.3333, 0.4976], ["Si", 0.1667, 0.6667, 0.4544], ["Si", 0.3333, 0.0, 0.4544], ["Si", 0.1667, 0.1667, 0.4544], ["Si", 0.3333, 0.5, 0.4544], ["Si", 0.5, 0.8333, 0.4544], ["Si", 0.5, 0.3333, 0.4544], ["Si", 0.6667, 0.6667, 0.4544], ["Si", 0.8333, 0.0, 0.4544], ["Si", 0.6667, 0.1667, 0.4544], ["Si", 0.8333, 0.5, 0.4544], ["Si", 0.0, 0.8333, 0.4544], ["Si", 0.0, 0.3333, 0.4544], ["C", 1.0, 0.5, 0.4401], ["C", 0.1667, 0.8333, 0.4401], ["C", 0.0, 0.0, 0.4401], ["C", 0.1667, 0.3333, 0.4401], ["C", 0.3333, 0.6667, 0.4401], ["C", 0.3333, 0.1667, 0.4401], ["C", 0.5, 0.5, 0.4401], ["C", 0.6667, 0.8333, 0.4401], ["C", 0.5, 1.0, 0.4401], ["C", 0.6667, 0.3333, 0.4401], ["C", 0.8333, 0.6667, 0.4401], ["C", 0.8333, 0.1667, 0.4401], ["Si", 1.0, 0.5, 0.3968], ["Si", 0.1667, 0.8333, 0.3968], ["Si", 0.0, 0.0, 0.3968], ["Si", 0.1667, 0.3333, 0.3968], ["Si", 0.3333, 0.6667, 0.3968], ["Si", 0.3333, 0.1667, 0.3968], ["Si", 0.5, 0.5, 0.3968], ["Si", 0.6667, 0.8333, 0.3968], ["Si", 0.5, 1.0, 0.3968], ["Si", 0.6667, 0.3333, 0.3968], ["Si", 0.8333, 0.6667, 0.3968], ["Si", 0.8333, 0.1667, 0.3968], ["C", 0.1667, 0.6667, 0.3824], ["C", 0.3333, 0.0, 0.3824], ["C", 0.1667, 0.1667, 0.3824], ["C", 0.3333, 0.5, 0.3824], ["C", 0.5, 0.8333, 0.3824], ["C", 0.5, 0.3333, 0.3824], ["C", 0.6667, 0.6667, 0.3824], ["C", 0.8333, 0.0, 0.3824], ["C", 0.6667, 0.1667, 0.3824], ["C", 0.8333, 0.5, 0.3824], ["C", 0.0, 0.8333, 0.3824], ["C", 0.0, 0.3333, 0.3824], ["H", 0.1667, 0.6667, 0.3579], ["H", 0.3333, 0.0, 0.3579], ["H", 0.1667, 0.1667, 0.3579], ["H", 0.3333, 0.5, 0.3579], ["H", 0.5, 0.8333, 0.3579], ["H", 0.5, 0.3333, 0.3579], ["H", 0.6667, 0.6667, 0.3579], ["H", 0.8333, 0.0, 0.3579], ["H", 0.6667, 0.1667, 0.3579], ["H", 0.8333, 0.5, 0.3579], ["H", 0.0, 0.8333, 0.3579], ["H", 0.0, 0.3333, 0.3579], ["Si", 0.9968, 0.5022, 0.0005], ["Si", 0.1644, 0.8324, 0.0017], ["Si", 0.9945, 0.995, 0.9986], ["Si", 0.1643, 0.335, 0.9996], ["Si", 0.3348, 0.6726, 0.9989], ["Si", 0.3285, 0.1646, 0.0001], ["Si", 0.4956, 0.5002, 0.9988], ["Si", 0.6684, 0.8373, 0.0018], ["Si", 0.505, 0.003, 0.9998], ["Si", 0.6616, 0.3321, 0.9989], ["Si", 0.8284, 0.6659, 0.0017], ["Si", 0.8357, 0.1727, 0.9995], ["C", 0.1663, 0.6668, 0.0142], ["C", 0.335, 0.0001, 0.0141], ["C", 0.1618, 0.1657, 0.0133], ["C", 0.3313, 0.5026, 0.0131], ["C", 0.5009, 0.8359, 0.0146], ["C", 0.4958, 0.3337, 0.0137], ["C", 0.6618, 0.6669, 0.0149], ["C", 0.8345, 0.0042, 0.0141], ["C", 0.6677, 0.169, 0.0141], ["C", 0.8295, 0.4989, 0.0147], ["C", 0.9979, 0.8332, 0.0151], ["C", 0.0002, 0.337, 0.0146], ["Si", 0.1667, 0.6662, 0.0576], ["Si", 0.3342, 0.0002, 0.0575], ["Si", 0.1653, 0.1661, 0.0571], ["Si", 0.3329, 0.5007, 0.057], ["Si", 0.4999, 0.8337, 0.0578], ["Si", 0.4992, 0.3335, 0.0571], ["Si", 0.6652, 0.6661, 0.0578], ["Si", 0.8342, 0.0012, 0.0575], ["Si", 0.667, 0.1671, 0.0574], ["Si", 0.8324, 0.4992, 0.0576], ["Si", 0.9995, 0.8335, 0.0578], ["Si", 0.9999, 0.3339, 0.0576], ["C", 0.1667, 0.5, 0.0719], ["C", 0.3333, 0.8333, 0.0719], ["C", 0.1667, 1.0, 0.0719], ["C", 0.3333, 0.3333, 0.0719], ["C", 0.5, 0.6667, 0.0719], ["C", 0.5, 0.1667, 0.0719], ["C", 0.6667, 0.5, 0.0719], ["C", 0.8333, 0.8333, 0.0719], ["C", 0.6667, 1.0, 0.0719], ["C", 0.8333, 0.3333, 0.0719], ["C", 0.0, 0.6667, 0.0719], ["C", 0.0, 0.1667, 0.0719], ["Si", 0.1667, 0.5, 0.1153], ["Si", 0.3333, 0.8333, 0.1153], ["Si", 0.1667, 1.0, 0.1153], ["Si", 0.3333, 0.3333, 0.1153], ["Si", 0.5, 0.6667, 0.1153], ["Si", 0.5, 0.1667, 0.1153], ["Si", 0.6667, 0.5, 0.1153], ["Si", 0.8333, 0.8333, 0.1153], ["Si", 0.6667, 1.0, 0.1153], ["Si", 0.8333, 0.3333, 0.1153], ["Si", 0.0, 0.6667, 0.1153], ["Si", 0.0, 0.1667, 0.1153], ["C", 0.1667, 0.6667, 0.1297], ["C", 0.3333, 0.0, 0.1297], ["C", 0.1667, 0.1667, 0.1297], ["C", 0.3333, 0.5, 0.1297], ["C", 0.5, 0.8333, 0.1297], ["C", 0.5, 0.3333, 0.1297], ["C", 0.6667, 0.6667, 0.1297], ["C", 0.8333, 0.0, 0.1297], ["C", 0.6667, 0.1667, 0.1297], ["C", 0.8333, 0.5, 0.1297], ["C", 0.0, 0.8333, 0.1297], ["C", 0.0, 0.3333, 0.1297], ["Si", 0.1667, 0.6667, 0.1729], ["Si", 0.3333, 0.0, 0.1729], ["Si", 0.1667, 0.1667, 0.1729], ["Si", 0.3333, 0.5, 0.1729], ["Si", 0.5, 0.8333, 0.1729], ["Si", 0.5, 0.3333, 0.1729], ["Si", 0.6667, 0.6667, 0.1729], ["Si", 0.8333, 0.0, 0.1729], ["Si", 0.6667, 0.1667, 0.1729], ["Si", 0.8333, 0.5, 0.1729], ["Si", 0.0, 0.8333, 0.1729], ["Si", 0.0, 0.3333, 0.1729], ["C", 1.0, 0.5, 0.1872], ["C", 0.1667, 0.8333, 0.1872], ["C", 0.0, 0.0, 0.1872], ["C", 0.1667, 0.3333, 0.1872], ["C", 0.3333, 0.6667, 0.1872], ["C", 0.3333, 0.1667, 0.1872], ["C", 0.5, 0.5, 0.1872], ["C", 0.6667, 0.8333, 0.1872], ["C", 0.5, 1.0, 0.1872], ["C", 0.6667, 0.3333, 0.1872], ["C", 0.8333, 0.6667, 0.1872], ["C", 0.8333, 0.1667, 0.1872], ["Si", 1.0, 0.5, 0.2306], ["Si", 0.1667, 0.8333, 0.2306], ["Si", 0.0, 0.0, 0.2306], ["Si", 0.1667, 0.3333, 0.2306], ["Si", 0.3333, 0.6667, 0.2306], ["Si", 0.3333, 0.1667, 0.2306], ["Si", 0.5, 0.5, 0.2306], ["Si", 0.6667, 0.8333, 0.2306], ["Si", 0.5, 1.0, 0.2306], ["Si", 0.6667, 0.3333, 0.2306], ["Si", 0.8333, 0.6667, 0.2306], ["Si", 0.8333, 0.1667, 0.2306], ["C", 0.1667, 0.6667, 0.245], ["C", 0.3333, 0.0, 0.245], ["C", 0.1667, 0.1667, 0.245], ["C", 0.3333, 0.5, 0.245], ["C", 0.5, 0.8333, 0.245], ["C", 0.5, 0.3333, 0.245], ["C", 0.6667, 0.6667, 0.245], ["C", 0.8333, 0.0, 0.245], ["C", 0.6667, 0.1667, 0.245], ["C", 0.8333, 0.5, 0.245], ["C", 0.0, 0.8333, 0.245], ["C", 0.0, 0.3333, 0.245], ["H", 0.1667, 0.6667, 0.2695], ["H", 0.3333, 0.0, 0.2695], ["H", 0.1667, 0.1667, 0.2695], ["H", 0.3333, 0.5, 0.2695], ["H", 0.5, 0.8333, 0.2695], ["H", 0.5, 0.3333, 0.2695], ["H", 0.6667, 0.6667, 0.2695], ["H", 0.8333, 0.0, 0.2695], ["H", 0.6667, 0.1667, 0.2695], ["H", 0.8333, 0.5, 0.2695], ["H", 0.0, 0.8333, 0.2695], ["H", 0.0, 0.3333, 0.2695], ["N", 0.2827, 0.9173, 0.7879], ["N", 0.9882, 0.7314, 0.9168], ["Hf", 0.5471, 0.8518, 0.8613], ["Nb", 0.4749, 0.136, 0.6981], ["O", 0.4421, 0.7286, 0.7785], ["Hf", 0.1417, 0.9697, 0.7616], ["O", 0.1536, 0.3358, 0.9619], ["O", 0.6703, 0.676, 0.7894], ["N", 0.2527, 0.3327, 0.7216], ["N", 0.1546, 0.7225, 0.8726], ["O", 0.5028, 0.9508, 0.827], ["O", 0.1271, 0.6132, 0.7922], ["O", 0.3883, 0.1609, 0.8328], ["N", 0.8212, 0.1538, 0.6666], ["Nb", 0.6629, 0.9895, 0.688], ["O", 0.8556, 0.1925, 0.9621], ["O", 0.6648, 0.8431, 0.663], ["N", 0.1667, 0.329, 0.6649], ["O", 0.9301, 0.1903, 0.7238], ["N", 0.339, 0.4344, 0.7829], ["Nb", 0.4479, 0.0979, 0.7985], ["Hf", 0.1856, 0.7307, 0.9246], ["O", 0.1622, 0.0661, 0.8976], ["Hf", 0.7273, 0.7871, 0.7489], ["Nb", 0.4947, 0.4887, 0.9173], ["O", 0.8354, 0.0359, 0.8387], ["N", 0.9439, 0.2917, 0.7888], ["O", 0.9847, 0.8863, 0.8395], ["Hf", 0.7773, 0.2063, 0.8814], ["N", 0.6493, 0.7509, 0.8414], ["Nb", 0.3018, 0.2662, 0.8133], ["N", 0.3064, 0.139, 0.9611], ["O", 0.5298, 0.5099, 0.6654], ["O", 0.5276, 0.0087, 0.9614], ["O", 0.842, 0.6669, 0.6638], ["Nb", 0.8198, 0.8572, 0.816], ["Nb", 0.9912, 0.5761, 0.7491], ["O", 0.53, 0.3273, 0.7169], ["O", 0.349, 0.025, 0.7257], ["O", 0.4348, 0.2996, 0.9128], ["Nb", 0.1776, 0.1718, 0.6876], ["O", 0.3188, 0.9505, 0.9197], ["Hf", 0.0114, 0.0709, 0.8728], ["Hf", 0.2258, 0.5549, 0.8736], ["O", 0.6593, 0.155, 0.7138], ["N", 0.0844, 0.4741, 0.7302], ["Nb", 0.0074, 0.8485, 0.6919], ["O", 0.8805, 0.8726, 0.8927], ["Hf", 0.9377, 0.4612, 0.82], ["O", 0.3983, 0.7648, 0.8977], ["O", 0.4544, 0.4366, 0.8345], ["O", 0.604, 0.2033, 0.8947], ["Nb", 0.1603, 0.9962, 0.9374], ["Nb", 0.7792, 0.1324, 0.8023], ["Hf", 0.8089, 0.4949, 0.9361], ["O", 0.6786, 0.8511, 0.9638], ["Nb", 0.3218, 0.7605, 0.8019], ["N", 0.3339, 0.162, 0.6678], ["Hf", 0.8607, 0.3125, 0.7005], ["O", 0.6956, 0.553, 0.9076], ["O", 0.364, 0.4926, 0.8898], ["O", 0.4824, 0.4995, 0.9613], ["O", 0.6788, 0.3445, 0.667], ["O", 0.149, 0.523, 0.9166], ["O", 0.1414, 0.8229, 0.6659], ["N", 0.0085, 0.9958, 0.6654], ["N", 0.3943, 0.2145, 0.7739], ["O", 0.7698, 0.257, 0.8363], ["O", 0.8592, 0.5098, 0.7807], ["Hf", 0.4932, 0.1618, 0.9321], ["O", 0.6626, 0.993, 0.8941], ["O", 0.0757, 0.7678, 0.7355], ["O", 0.8747, 0.5708, 0.8483], ["N", 0.3586, 0.7106, 0.9592], ["O", 0.574, 0.5734, 0.7334], ["O", 0.1502, 0.206, 0.8401], ["O", 0.9286, 0.8498, 0.7754], ["O", 0.0604, 0.4284, 0.8487], ["O", 0.1572, 0.8273, 0.9644], ["O", 0.6327, 0.145, 0.7808], ["O", 0.6531, 0.891, 0.7248], ["O", 0.6068, 0.7262, 0.9173], ["Nb", 0.1844, 0.4929, 0.6885], ["Nb", 0.9913, 0.7392, 0.8714], ["N", 0.9719, 0.2037, 0.9003], ["O", 0.124, 0.1429, 0.7794], ["N", 0.096, 0.0162, 0.719], ["N", 0.3667, 0.6652, 0.8362], ["Nb", 0.5161, 0.834, 0.9357], ["Hf", 0.6774, 0.5254, 0.6957], ["Hf", 0.0772, 0.2832, 0.755], ["O", 0.8219, 0.7419, 0.7144], ["O", 0.9894, 0.5048, 0.9625], ["O", 0.872, 0.3759, 0.9103], ["N", 0.979, 0.9634, 0.9583], ["Nb", 0.4896, 0.6025, 0.8134], ["N", 0.6517, 0.3255, 0.9599], ["O", 0.3271, 0.6527, 0.6659], ["N", 0.0217, 0.4788, 0.6681], ["Nb", 0.8152, 0.7944, 0.9338], ["Nb", 0.4149, 0.3841, 0.7471], ["Nb", 0.0076, 0.3255, 0.9341], ["N", 0.4992, 0.9955, 0.6681], ["N", 0.8068, 0.6575, 0.9632], ["O", 0.7673, 0.958, 0.7835], ["O", 0.8388, 0.4873, 0.718]]}, "definitions": "The barrier for holes is the channel's valence edge less the insulator's, and that for electrons is the insulator's conduction edge less the channel's. By our own rule, the glass's valence edge passes over one filled level for every 20 anions, which in oxides usually puts it 0.2 to 0.7 eV under the highest, and with nitrogen can put it further. Its conduction edge passes over up to as many empty levels that are spread over fewer than ten atoms.", "run_times": ["r²SCAN and HSE06 on the channel's crystal (8 atoms): 8 s on 16 vCPUs (Intel Xeon).", "melt, quench and vibrations of the glass with PET-MAD, 6 runs (105 atoms): 1,470 to 2,579 s each on 4 vCPUs (AMD EPYC).", "r²SCAN relaxation of the glass in the DFT code, 6 runs (105 atoms): 339 to 1,140 s each on 16 vCPUs (AMD EPYC, Intel Xeon).", "levels of the glass in the DFT code, once with HSE06 and twice with dielectric-dependent PBE0, 6 runs (105 atoms): 449 to 666 s each on 16 vCPUs (AMD EPYC, Intel Xeon).", "melt and quench of the insulator on the channel with PET-MAD, 10 runs (274 atoms): 1,014 to 1,806 s each on 16 vCPUs (AMD EPYC, Intel Xeon).", "r²SCAN relaxation of the stack in the DFT code, 10 runs (370 atoms): 288 to 657 s each on 16 vCPUs (AMD EPYC, Intel Xeon)."]}